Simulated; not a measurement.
{"formula": "LiSr4B3N6", "space_group": "Im-3m", "property": "band gap under pressure", "method": {"name": "r²SCAN, from cells of slightly less and more volume with the shape and atoms relaxed, at 0 K", "program": "dft", "known_error": "In our tests of r²SCAN on nine mostly stiff crystals without moments, the gap's dE/d ln V was on average 1.0 eV from the measured one and its dE/dP 7 meV per GPa, though a soft crystal's error per GPa can be many times that."}, "notes": ["The remaining notes are on the crystal's structure and ground state.", "The gap in r²SCAN is typically 20 to 30% too narrow, by our tests."], "values": {"gap_slope_with_pressure_meV_per_GPa": 36.1, "gap_slope_with_log_volume_eV": -2.87, "least_direct_gap_slope_with_log_volume_eV": -4.71, "hydrostatic_bulk_modulus_GPa": 79.4}, "structure": {"cell": {"a": 7.445}, "sites": [["Li", "2a", 0, 0, 0], ["Sr", "8c", 0.25, 0.25, 0.25], ["B", "6b", 0, 0.5, 0.5], ["N", "12e", 0.3198, 0, 0]], "relaxed_in": "r²SCAN", "starting_structure": "a measured one from the Crystallography Open Database"}, "ground_state": {"method": "r²SCAN", "program": "dft", "energy_above_hull_meV_per_atom": 0, "band_gap_eV": 2.59, "magnetic_order": "none"}, "notes_on_the_results": {"notes": ["With 2% less and more volume (steps of 0.02 in ln V), and the shape and atoms relaxed, the pressure changes by +1.66 and −1.52 GPa, which is a bulk modulus of 79.4 GPa.", "The r²SCAN gap changes by +57 meV when squeezed and by −57 meV when stretched, so dE/d ln V is −2.87 eV and dE/dP is 36.1 meV per GPa.", "The least direct gap changes by +95 meV when squeezed and by −94 meV when stretched, so its dE/d ln V is −4.71 eV and its dE/dP is 59.3 meV per GPa."]}, "run_times": {"this_property": ["r²SCAN relaxation in a fixed cell, 2 runs (14 atoms, 6×6×6 k-mesh): 5 s (1 step) and 8 s (3 steps) on 16 vCPUs (AMD EPYC).", "r²SCAN relaxation in a fixed cell (14 atoms, 6×6×6 k-mesh, 3 steps): 16 s on 4 vCPUs (AMD EPYC).", "r²SCAN single point with band energies, 3 runs (14 atoms, 4×4×4 k-mesh, bands at 22 k-points): 8 to 9 s each on 4 vCPUs (AMD EPYC), summing to 26 s.", "Together these used 6.3 vCPU-minutes."]}}